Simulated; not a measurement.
{"formula": "MnI2", "space_group": "P-3m1", "property": "relaxed structure and ground state", "method": {"name": "BLYP", "program": "dft", "in_general": "The crystal is relaxed with density functional theory in a plane-wave PAW code, using BLYP, a GGA functional, with spin. DFT starts from a learned potential's guess (PET-MAD or PET-OMat) where that lies near the starting structure, and from the starting structure too where the guess goes far. A few collinear magnetic orders are tried wherever a moment survives, and the relaxation keeps the starting symmetry unless such an order lowers it. All this is at 0 K, for perfectly ordered crystals, without zero-point energy, spin–orbit coupling, a Hubbard U or long-range dispersion forces.", "caveats": ["Spin–orbit coupling, which is left out, may narrow this gap. In our tests on 207 iodides, pooled over methods from PBE and r²SCAN to hybrids and G₀W₀, it took 0.2 eV off the gap in the median, and up to 0.5."]}, "caution": "Some of these results are doubtful; see the notes after them.", "values": {"volume_Å3_per_atom": 65.41, "density_g_per_cm3": 2.61, "formation_energy_eV_per_atom": -0.482, "band_gap_eV": 1.61, "least_direct_gap_eV": 1.61, "magnetic_order": "antiferromagnetic", "net_spin_moment_μB_per_formula_unit": 0.0, "largest_atomic_spin_moment_μB": 4.45}, "structure": {"cell": {"a": 4.28, "c": 12.366}, "sites": [["Mn", "1a", 0, 0, 0], ["I", "2d", "1/3", "2/3", 0.1339]], "relaxed_in": "BLYP", "starting_structure": "a calculated one from the Materials Project", "before_relaxation": {"space_group": "P-3m1", "cell": {"a": 4.169, "c": 7.146}, "sites": [["Mn", "1a", 0, 0, 0], ["I", "2d", "1/3", "2/3", 0.2309]]}}, "notes_on_the_results": {"notes": ["Relaxed MnI₂: space group P-3m1, 3 atoms in the primitive cell, 65.41 Å³ per atom, 2.61 g/cm³", "Neighbours: Mn has 6 I at 2.97 Å [MnI₆ octahedron]. I has 3 Mn at 2.97 Å.", "The strongest bonds, judged by their lengths, form layers.", "DFT ends in this structure from a learned potential's guess, which lay near the starting structure.", "Formation energy: −0.482 eV per atom, from α-Mn (space group I-43m, taken as ferrimagnetic, unlike the real metal) and solid I₂ (space group Cmce).", "Magnetism: antiferromagnetic, with no net moment. Spins are opposed in 2/3 of the Mn–Mn pairs at 4.28 Å. The moments within atomic spheres, whose radii are about 0.4 of each atom's shortest bond and so grow with it, are Mn ±4.45, I ±0.03 μB.", "This is the lowest state found from nine collinear starts. On the structure relaxed from parallel spins, rougher runs with fewer k-points give the states these energies in meV per Mn, by the share of Mn–Mn pairs that are opposed: this order (2/3 at 4.29 Å, 1/3 at 7.42 Å and all at 11.98 Å), −16.3; 2/3 at 4.29 Å, 2/3 at 7.42 Å and all at 11.98 Å, −14.2; 2/3 at 4.29 Å, 2/3 at 7.42 Å and none at 11.98 Å, −14.2; none at 4.29 Å, none at 7.42 Å and all at 11.98 Å, 0.0; parallel, 0. With each relaxed and with the full k-points, this state lies 16.9 meV per Mn below parallel spins.", "By our own fit to the orders' energies, the Mn–Mn pairs at 4.29 Å favour opposed spins, yet this order has 1/3 of them parallel. So a non-collinear order, which this search leaves out, is likely to be lower.", "This order strains the crystal by up to 0.4% and shifts atoms by up to 0.01 Å, which is averaged out in the structure above.", "Band gap (BLYP): 1.61 eV, direct. That is in the zone of the magnetic cell, which is 4 times as large as the crystal's primitive cell and folds its bands. Spin–orbit coupling, which is left out, may narrow this gap. In our tests on 207 iodides, pooled over methods from PBE and r²SCAN to hybrids and G₀W₀, it took 0.2 eV off the gap in the median, and up to 0.5."], "on_the_method": {"caveats": ["Its layers, chains or molecules are all but unbound in this functional, so its volume probably depends on where the relaxation stopped."]}}, "run_times": {"this_calculation": ["BLYP single point, 14 runs (spin-polarised): from 3 s (3 atoms, 36 k-points, cell with vacuum, light settings) to 18 s (12 atoms, 24 k-points, cell with vacuum, light settings) on 4 vCPUs, summing to 80 s.", "BLYP relaxation, 4 runs (3 atoms, spin-polarised): from 6 s (144 k-points, 2 steps) to 43 s (196 k-points, 29 steps) on 4 vCPUs (AMD EPYC), summing to 61 s.", "BLYP relaxation, 2 runs (spin-polarised): 56 s (12 atoms, 72 k-points, cell with vacuum, 9 steps) and 71 s (6 atoms, 144 k-points, 15 steps) on 16 vCPUs (Intel Xeon).", "BLYP single point with band energies, 2 runs (12 atoms, 72 k-points, spin-polarised, cell with vacuum): 14 s (bands at 23 k-points) and 27 s (bands at 59 k-points) on 16 vCPUs.", "Together these used 54 vCPU-minutes."]}}